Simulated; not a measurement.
{"formula": "Ta3W2Mo", "space_group": "Cmmm", "property": "Bader charges", "method": {"name": "r²SCAN, with Bader's analysis of the density", "program": "our DFT code", "known_error": "In our tests on over 100 crystals, our DFT code's and VASP's mean charges of an element differed by 0.01 e in the median, and by about 0.3 e at most, in perchlorates, where our DFT code's match a calculation with all the electrons."}, "notes": ["Sites are numbered by element in the order of the structure's list, and are given only where an element's atoms differ by 0.05 e or more.", "A Bader charge is not an oxidation state: in a salt it's usually smaller, and in an alloy it also counts how the atoms share the space.", "Our own script averages the atoms' charges, and gives any maximum of the density on a bond between two like atoms of a non-metal or metalloid to those atoms.", "Electrons between the atoms, as in an electride, count as an atom's unless the density has a maximum there.", "The values leave out spin–orbit coupling."], "structure": {"cell": {"a": 4.566, "b": 13.696, "c": 6.421}, "sites": [["Ta", "4k", 0, 0, 0.2504], ["Ta", "8n", 0, 0.333, 0.251], ["W", "2b", 0.5, 0, 0], ["W", "2c", 0.5, 0, 0.5], ["W", "4i", 0, 0.1668, 0], ["Mo", "4j", 0, 0.1661, 0.5]], "relaxed_in": "r²SCAN", "starting_structure": "a calculated one from the Alexandria database"}, "values": {"mean_charges_e": {"Ta": 0.65, "W": -0.74, "Mo": -0.48}, "charges_of_unlike_sites_e": {"W1": -0.68, "W2": -0.8, "W3": -0.74}, "mean_basin_volumes_Å3": {"Ta": 14.9, "W": 19.1, "Mo": 17.4}}, "ground_state": {"method": "r²SCAN", "program": "our DFT code", "energy_above_hull_meV_per_atom": 11, "magnetic_order": "none"}, "run_times": {"this_property": ["Our DFT code, r²SCAN single point with Bader charges (12 atoms, 432 k-points): 2.0 min on 4 vCPUs (Intel Xeon)."]}}